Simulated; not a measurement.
{"material": "amorphous SiO₂/largely crystalline HfO₂ with an oxide layer of 75% Pb and 25% Ce", "family": "dipole layers between amorphous silica and largely crystalline hafnia", "design": {"dopant": "Pb", "codopant": "Ce", "share": 25}, "added_cations_1e14_per_cm2": {"Ce": 1.81, "Pb": 5.44}, "method": "Learned potentials made this structure. NEP89 quenched the two films, and PET-MAD relaxed them, and then, with every mass set to 25 u, melted the middle of the stack at 5000 K, held it at 3200 K for 4.5 ps, cooled it to 1400 K in 9 ps and then to 100 K, and relaxed it. r²SCAN at 500 eV (PAW, Γ point, dipole correction) then relaxed it for up to 12 steps, towards 0.12 eV/Å. Atoms tagged 0 stayed where the potentials put them, and those tagged 2 moved as one body. The undoped stacks' and crystalline oxides' values were calculated beforehand in the DFT code, with the same PAW files. A threshold shift is the vacuum step of a blank, which is the same stack with a layer of HfO₂, less this stack's.", "check_against_measurements": "This method missed its check: for six elements, differences between mean shifts were 0.32 V off, where 0.25 was allowed and predicting no change gives 0.44. That supports a large change's direction, and not its size. The other quantities are unchecked. No measured shift was compared for Ce. No measured shift was compared for Pb.", "limits": "There is no silicon channel, gate metal or fixed charge, and the layer was put at the interface by hand. The potentials have no explicit long-range electrostatics. PET-MAD's energies favour large dipoles more than r²SCAN's do, so it probably exaggerates differences between layers. The slab's free faces can set its gap. The melt's height is fixed by an assumed volume for each oxide, which the added thickness mostly repeats.", "note": "This is one small glass. Its step scatters from glass to glass by 0.6 to 1.2 V, depending on the layer, so only the mean of many is a prediction. A state's shares are as the DFT code divides it among the atoms, and another division would give other shares.", "zero_of_the_shifts": "The blank only adds HfO₂ to HfO₂, which should shift nothing, yet its vacuum step lies 0.26 ± 0.05 V from that of the stack with no layer, for an unknown cause. So the zero of these shifts is unsure by about that much, and those from the blank were mostly more negative than the measured ones.", "threshold_shift_of_all_cells_V": {"mean": -0.707, "standard_error": 0.065, "cells": 122, "mean_from_the_stack_with_no_layer": -0.448}, "r2SCAN": {"vacuum_step_hafnia_less_silica_eV": -0.435, "slab_gap_eV": 2.073, "highest_filled_state_shares": {"O": 0.93, "Si": 0.0, "Hf": 0.05, "Pb": 0.01, "Ce": 0.01}, "lowest_empty_state_shares": {"O": 0.04, "Si": 0.0, "Hf": 0.0, "Pb": 0.0, "Ce": 0.95}, "threshold_shift_V": -0.96, "largest_force_left_eV_per_angstrom": 0.813, "dopants": {"Ce": {"effective_coordination_number": 5.38, "oxygen_bond_angstrom": 2.237, "share_of_its_oxygens_on_Si": 0.09, "share_of_its_oxygens_on_Hf": 0.73}, "Pb": {"effective_coordination_number": 2.85, "oxygen_bond_angstrom": 2.283, "share_of_its_oxygens_on_Si": 0.53, "share_of_its_oxygens_on_Hf": 0.4}}, "Si_O_Si_bridges": 42, "oxygens_on_one_Si": 12, "O_O_bonds": 0}, "structure_from_the_learned_potentials": {"cell_angstrom": [10.5, 10.5, 30.0], "elements": "O O Si O Si O O O O O Si Si O O O O O O O Si O O Si O O O O O Si O O O O Si O Si O Si O O Si O O O Si O O O Si O Si Si Si Si Si O O O O O O O O O Si Si Si Si O Si O Si O O O Hf O O O O O O O Hf Hf O O O O O Hf Hf O O O O O O Hf Hf O O Hf O Hf O O Hf Hf O Hf Hf O O Hf O Hf O O Hf O O O O O O Hf O Hf O O Hf O O O Hf O Hf Hf O O Hf Hf O Pb O Pb O O Ce Pb O O Pb O Ce O O O Pb Pb O", "tags": "111011001000011111000100110010101011101010011011010000000011000001111111212212121112222111212211112111111221122112221222212122221122111211222112111111111111111111", "positions_angstrom": [[2.082, 3.724, 11.847], [10.259, 2.781, 12.356], [1.148, 0.665, 9.381], [2.556, 7.418, 8.889], [0.81, 2.974, 11.164], [7.846, 3.91, 12.565], [2.048, 0.667, 8.062], [3.734, 3.728, 6.128], [1.326, 9.65, 9.99], [0.396, 8.59, 7.844], [4.088, 7.032, 8.538], [5.14, 9.681, 7.009], [4.251, 5.845, 7.451], [5.731, 2.982, 15.503], [3.996, 8.308, 20.327], [0.148, 3.897, 9.919], [0.172, 7.287, 10.005], [10.266, 8.225, 12.496], [7.866, 5.01, 7.739], [4.957, 4.532, 6.812], [5.914, 10.472, 8.211], [8.303, 10.367, 9.408], [1.022, 4.642, 8.702], [4.654, 8.32, 7.748], [8.408, 1.905, 10.932], [6.254, 9.187, 10.432], [7.579, 8.41, 8.04], [7.849, 2.363, 8.478], [1.982, 2.45, 16.345], [9.134, 9.117, 5.967], [0.664, 3.442, 16.346], [1.551, 3.405, 7.79], [7.226, 4.404, 10.078], [1.189, 8.236, 9.192], [8.979, 6.016, 11.495], [10.304, 6.946, 11.548], [1.199, 6.157, 12.015], [7.139, 3.821, 8.558], [3.778, 5.639, 11.888], [9.204, 5.132, 5.596], [2.335, 5.222, 11.316], [6.347, 9.361, 5.934], [3.873, 10.435, 6.336], [2.251, 5.157, 9.684], [5.635, 9.433, 11.974], [7.524, 7.031, 5.853], [6.382, 6.011, 11.964], [10.226, 1.278, 8.941], [2.306, 0.413, 6.478], [1.533, 1.616, 10.632], [7.704, 5.474, 6.19], [7.001, 9.549, 9.034], [0.225, 5.644, 5.984], [2.143, 3.384, 6.248], [7.676, 8.526, 6.414], [5.615, 3.677, 8.029], [6.231, 4.824, 5.784], [2.024, 1.841, 5.745], [4.969, 6.65, 9.818], [8.181, 1.472, 13.549], [0.423, 7.21, 5.528], [0.58, 5.734, 7.577], [1.295, 9.807, 5.812], [1.266, 4.502, 5.419], [0.193, 8.676, 6.252], [4.988, 6.63, 11.431], [7.641, 5.096, 11.476], [8.7, 1.403, 9.45], [4.623, 8.068, 12.064], [8.642, 2.473, 12.435], [4.706, 0.192, 12.319], [5.806, 2.021, 16.771], [9.237, 6.918, 22.746], [3.981, 0.327, 20.898], [7.488, 9.671, 24.52], [5.74, 8.382, 24.14], [2.158, 5.44, 18.972], [2.242, 4.398, 22.556], [0.578, 3.052, 20.391], [3.992, 1.988, 24.579], [4.645, 0.819, 16.756], [7.141, 1.088, 16.971], [6.17, 8.18, 18.68], [9.244, 3.139, 24.144], [0.489, 0.554, 23.046], [5.746, 4.39, 22.56], [0.493, 1.988, 24.573], [1.986, 8.052, 18.425], [0.45, 5.542, 20.91], [5.752, 0.199, 19.008], [9.238, 8.383, 24.139], [6.04, 9.62, 17.191], [3.985, 9.672, 24.514], [7.489, 7.23, 24.567], [3.951, 3.015, 20.305], [5.989, 5.53, 18.881], [2.534, 0.073, 18.754], [9.21, 5.407, 19.026], [7.489, 5.799, 23.04], [7.582, 1.517, 19.096], [9.234, 7.934, 18.811], [5.726, 2.688, 18.305], [5.702, 4.245, 20.419], [0.486, 0.168, 20.931], [2.187, 9.462, 20.409], [3.987, 7.232, 24.566], [3.989, 4.428, 24.512], [3.96, 1.478, 18.996], [9.335, 9.455, 20.472], [0.485, 9.674, 24.511], [3.988, 5.801, 23.04], [7.576, 6.798, 19.392], [7.527, 8.239, 20.797], [7.494, 1.986, 24.581], [3.99, 0.554, 23.052], [0.491, 4.429, 24.508], [9.595, 4.356, 17.22], [5.743, 9.641, 22.562], [2.24, 6.921, 22.742], [5.744, 3.136, 24.147], [2.242, 1.668, 22.758], [0.548, 8.208, 20.551], [5.739, 6.915, 22.75], [2.757, 2.6, 17.792], [2.237, 9.644, 22.556], [9.242, 4.393, 22.557], [2.242, 3.14, 24.142], [5.743, 1.665, 22.765], [2.204, 4.166, 20.484], [4.387, 8.598, 16.805], [9.24, 1.669, 22.76], [7.491, 0.551, 23.053], [8.015, 4.831, 16.285], [7.462, 5.522, 20.959], [7.54, 0.323, 20.892], [2.238, 8.384, 24.136], [9.0, 2.906, 18.57], [5.743, 9.353, 20.524], [0.489, 5.803, 23.034], [7.494, 4.427, 24.515], [9.234, 9.644, 22.56], [9.32, 3.954, 20.476], [0.522, 6.706, 19.123], [0.49, 7.233, 24.562], [4.39, 2.305, 13.534], [1.928, 8.374, 15.014], [1.973, 8.953, 12.916], [2.876, 2.932, 15.073], [6.805, 9.135, 13.018], [2.468, 9.574, 16.68], [6.095, 5.23, 15.412], [8.924, 0.025, 18.775], [0.255, 6.069, 17.109], [9.569, 9.305, 17.003], [1.524, 0.894, 16.099], [4.027, 6.772, 18.567], [4.067, 5.488, 20.893], [7.392, 2.996, 20.535], [3.944, 5.774, 16.765], [1.962, 5.622, 15.592], [8.596, 9.793, 13.874], [7.576, 8.925, 16.204]]}, "structure_after_r2SCAN": {"cell_angstrom": [10.5, 10.5, 30.0], "elements": "O O Si O Si O O O O O Si Si O O O O O O O Si O O Si O O O O O Si O O O O Si O Si O Si O O Si O O O Si O O O Si O Si Si Si Si Si O O O O O O O O O Si Si Si Si O Si O Si O O O Hf O O O O O O O Hf Hf O O O O O Hf Hf O O O O O O Hf Hf O O Hf O Hf O O Hf Hf O Hf Hf O O Hf O Hf O O Hf O O O O O O Hf O Hf O O Hf O O O Hf O Hf Hf O O Hf Hf O Pb O Pb O O Ce Pb O O Pb O Ce O O O Pb Pb O", "tags": "111011001000011111000100110010101011101010011011010000000011000001111111212212121112222111212211112111111221122112221222212122221122111211222112111111111111111111", "positions_angstrom": [[2.176, 3.638, 11.744], [10.398, 2.824, 12.477], [1.101, 0.625, 9.336], [2.556, 7.418, 8.889], [0.824, 2.966, 11.161], [7.974, 3.879, 12.55], [2.048, 0.667, 8.062], [3.734, 3.728, 6.128], [1.334, 9.642, 9.98], [0.396, 8.59, 7.844], [4.088, 7.032, 8.538], [5.14, 9.681, 7.009], [4.251, 5.845, 7.451], [6.236, 1.784, 15.157], [4.689, 6.867, 19.752], [0.156, 3.891, 9.916], [0.186, 7.298, 10.02], [10.36, 8.172, 12.562], [7.866, 5.01, 7.739], [4.957, 4.532, 6.812], [5.914, 10.472, 8.211], [8.232, 10.412, 9.528], [1.022, 4.642, 8.702], [4.654, 8.32, 7.748], [8.74, 2.059, 10.824], [6.314, 9.015, 10.403], [7.579, 8.41, 8.04], [7.849, 2.363, 8.478], [2.646, 1.108, 15.672], [9.134, 9.117, 5.967], [1.198, 1.838, 15.745], [1.551, 3.405, 7.79], [7.256, 4.362, 10.08], [1.189, 8.236, 9.192], [9.006, 6.024, 11.467], [10.362, 6.927, 11.575], [1.19, 6.024, 11.959], [7.139, 3.821, 8.558], [3.805, 5.551, 11.843], [9.204, 5.132, 5.596], [2.362, 5.163, 11.272], [6.347, 9.361, 5.934], [3.873, 10.435, 6.336], [2.279, 5.146, 9.637], [5.813, 9.21, 11.971], [7.524, 7.031, 5.853], [6.413, 5.896, 11.961], [10.207, 1.161, 8.73], [2.306, 0.413, 6.478], [1.4, 1.568, 10.596], [7.704, 5.474, 6.19], [7.001, 9.549, 9.034], [0.225, 5.644, 5.984], [2.143, 3.384, 6.248], [7.676, 8.526, 6.414], [5.615, 3.677, 8.029], [6.231, 4.824, 5.784], [2.024, 1.841, 5.745], [4.981, 6.627, 9.805], [8.161, 1.339, 13.285], [0.423, 7.21, 5.528], [0.58, 5.734, 7.577], [1.295, 9.807, 5.812], [1.266, 4.502, 5.419], [0.193, 8.676, 6.252], [5.03, 6.504, 11.419], [7.711, 5.069, 11.46], [8.757, 1.406, 9.38], [4.762, 7.922, 12.125], [8.804, 2.464, 12.39], [4.782, -0.075, 12.213], [6.421, 0.672, 16.255], [9.944, 5.435, 22.159], [4.684, -1.126, 20.296], [8.195, 8.188, 23.932], [6.447, 6.899, 23.553], [2.852, 4.0, 18.429], [2.949, 2.915, 21.969], [1.268, 1.591, 19.779], [4.698, 0.505, 23.991], [5.292, -0.561, 16.285], [7.771, -0.276, 16.296], [6.856, 6.738, 18.106], [9.951, 1.657, 23.557], [1.196, -0.929, 22.458], [6.452, 2.907, 21.972], [1.2, 0.505, 23.986], [2.662, 6.633, 17.897], [1.142, 4.069, 20.335], [6.457, -1.238, 18.432], [9.945, 6.9, 23.551], [6.685, 8.188, 16.622], [4.692, 8.19, 23.927], [8.196, 5.748, 23.979], [4.609, 1.573, 19.684], [6.695, 4.066, 18.236], [3.153, -1.338, 18.205], [9.906, 3.953, 18.463], [8.196, 4.316, 22.453], [8.28, 0.063, 18.531], [9.921, 6.468, 18.2], [6.439, 1.244, 17.827], [6.406, 2.773, 19.805], [1.172, -1.301, 20.332], [2.855, 7.978, 19.835], [4.694, 5.75, 23.979], [4.696, 2.945, 23.924], [4.626, 0.025, 18.428], [10.021, 8.007, 19.866], [1.192, 8.191, 23.923], [4.695, 4.318, 22.453], [8.265, 5.341, 18.808], [8.229, 6.766, 20.218], [8.2, 0.503, 23.994], [4.697, -0.929, 22.465], [1.198, 2.946, 23.92], [10.282, 2.901, 16.655], [6.45, 8.158, 21.974], [2.947, 5.438, 22.155], [6.451, 1.654, 23.559], [2.949, 0.186, 22.17], [1.21, 6.734, 19.987], [6.446, 5.432, 22.162], [3.4, 1.101, 17.126], [2.944, 8.161, 21.969], [9.949, 2.91, 21.969], [2.949, 1.657, 23.555], [6.45, 0.182, 22.177], [2.88, 2.706, 19.917], [5.046, 7.19, 16.249], [9.947, 0.186, 22.173], [8.198, -0.931, 22.466], [8.782, 3.408, 15.647], [8.141, 4.049, 20.359], [8.254, -1.149, 20.3], [2.945, 6.902, 23.548], [9.664, 1.453, 18.005], [6.449, 7.896, 19.935], [1.196, 4.32, 22.447], [8.201, 2.944, 23.927], [9.94, 8.161, 21.972], [10.006, 2.488, 19.899], [1.212, 5.233, 18.558], [1.197, 5.75, 23.975], [5.12, 1.89, 13.149], [2.568, 7.417, 14.431], [2.25, 9.028, 12.96], [3.402, 1.955, 14.511], [6.992, 9.056, 13.024], [3.14, 8.198, 16.187], [6.811, 4.037, 15.112], [9.586, -1.449, 18.138], [0.972, 4.596, 16.55], [10.198, 7.748, 16.343], [2.379, -0.429, 15.113], [4.684, 5.326, 18.022], [4.804, 4.029, 20.292], [8.09, 1.513, 19.989], [4.408, 4.471, 16.198], [2.577, 4.358, 14.903], [8.855, 9.742, 13.842], [8.195, 7.462, 15.639]]}, "run_times": ["melt and quench of 2 cells with the learned potential PET-MAD, 64 runs (162 atoms): 2,190 to 7,304 s each on 4 vCPUs (AMD EPYC, Intel Xeon).", "r²SCAN relaxation, 128 runs (162 atoms): 320 to 14,587 s each on 16 vCPUs (AMD EPYC, Intel Xeon).", "HSE06 single point, 3 runs (162 atoms): 591 to 923 s each on 16 vCPUs (AMD EPYC)."]}